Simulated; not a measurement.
{"formula": "GdAg2", "space_group": "I4/mmm", "property": "altermagnetism and spin splitting", "method": {"name": "r²SCAN", "program": "dft", "known_error": "Its classing of a given order agreed with a second analysis for all 137 antiferromagnets in our tests, so it is as sure as the calculated order and structure."}, "notes": ["In the calculated order, spins are opposed in all of the Gd–Gd pairs at 3.75 Å and in none at 5.30 Å. The real crystal's pattern can be another.", "The remaining notes are on the crystal's structure and ground state.", "r²SCAN can choose the wrong magnetic order in a metal."], "structure": {"cell": {"a": 3.747, "c": 9.299}, "sites": [["Gd", "2a", 0, 0, 0], ["Ag", "4e", 0, 0, 0.328]], "relaxed_in": "r²SCAN", "starting_structure": "a measured one from the Crystallography Open Database"}, "values": {"is_altermagnet": false, "largest_spin_moment_within_a_sphere_μB": 7.14}, "ground_state": {"method": "r²SCAN", "program": "dft", "energy_above_hull_meV_per_atom": 0, "magnetic_order": "antiferromagnetic"}, "notes_on_the_results": {"notes": ["It isn't an altermagnet, since a translation takes one spin's atoms to the other's, which makes the two spins' bands the same at every k-point. None of the orders that were searched is one."]}}